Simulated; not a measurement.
{"formula": "Hf3VRu2", "space_group": "P4/mmm", "property": "relaxed structure and formation energy", "method": {"name": "r²SCAN", "program": "dft", "known_error": "On magnetic metals in our tests, it missed measured formation enthalpies by 0.08 eV per atom and volumes by 2% on average. Its competing phases and elements may have used any of our builds. Put on one zero, their energies agreed within 0.13 meV per atom in nine of ten, but about one magnetic run in fifty ended in another state."}, "notes": ["A learned potential took the relaxation's first steps, and DFT finished it. No distortion of lower symmetry was looked for, except any that an order of spins or orbitals brings, so the crystal may be unstable against one.", "The values with spin–orbit coupling rest on a further run, with no atom moved and the spins started along c. All the others leave it out.", "The hull is built from a list of measured and predicted phases of these elements, in the same method. Most of those were relaxed by a learned potential and then loosely by DFT, which in a few left the potential's cell as it was.", "In our tests the cohesive energies of 22 transition metals missed by 0.4 eV per atom on average, and a compound carries its elements' errors in proportion.", "The states at the Fermi level are averaged over about 0.1 eV.", "A label such as Hf1 counts that element's sites, in the structure's order.", "The formation energy is relative to hcp Hf, bcc V and hcp Ru.", "Our list of phases has no other structure of this formula, so none was compared.", "r²SCAN can give a metal moments that are too large, or that the real one lacks, and can choose the wrong order."], "values": {"formation_energy_eV_per_atom": -0.606, "energy_above_hull_meV_per_atom": 0, "cohesive_energy_eV_per_atom": 6.66, "band_gap_eV": 0.0, "states_at_fermi_level_per_eV_per_atom": 0.23, "unenhanced_sommerfeld_coefficient_mJ_per_K2_per_mol_of_atoms": 0.54, "density_g_per_cm3": 12.5, "volume_Å3_per_atom": 17.45, "magnetic_order": "antiferromagnetic", "kind_of_order_is_decided_in_this_method": true, "net_moment_μB_per_formula_unit": 0.0, "formation_energy_with_spin_orbit_eV_per_atom": -0.615, "band_gap_with_spin_orbit_eV": 0.0, "states_at_fermi_level_with_spin_orbit_per_eV_per_atom": 0.23, "dimensions_of_bonding": 3, "is_polar": false, "nearest_neighbours_Å": {"Hf–Ru": 2.8, "Hf–V": 2.88}, "neighbours": {"Hf1": "8 Ru at 2.81 Å and 6 Hf (2 at 3.21 and 4 at 3.26 Å)", "Hf2": "4 Ru at 2.80 Å, 4 V at 2.88 Å and 6 Hf (1 at 3.21, 4 at 3.26 and 1 at 3.45 Å)", "V": "8 Hf at 2.88 Å, 4 V at 3.26 Å and 2 Ru at 3.31 Å", "Ru": "8 Hf (4 at 2.80 and 4 at 2.81 Å), 5 Ru (1 at 3.23 and 4 at 3.26 Å) and 1 V at 3.31 Å"}, "lowest_mixture_of_other_formulas": [{"formula": "HfRu", "space_group": "Pm-3m", "share_of_atoms": 0.556, "formation_energy_eV_per_atom": -0.864, "structure_is_from": "the Materials Project"}, {"formula": "Hf2V3Ru", "space_group": "R-3m", "share_of_atoms": 0.333, "formation_energy_eV_per_atom": -0.333, "structure_is_from": "Alexandria"}, {"formula": "Hf", "share_of_atoms": 0.111}], "energy_above_that_mixture_meV_per_atom": -15}, "structure": {"cell": {"a": 3.259, "c": 9.858}, "sites": [["Hf", "1a", 0, 0, 0], ["Hf", "2g", 0, 0, 0.3252], ["V", "1d", 0.5, 0.5, 0.5], ["Ru", "2h", 0.5, 0.5, 0.1638]], "relaxed_in": "r²SCAN", "before_relaxation": {"source": "a calculated one from the Alexandria database", "space_group": "P4/mmm", "cell": {"a": 3.242, "c": 9.901}, "sites": [["Hf", "1a", 0, 0, 0], ["Hf", "2g", 0, 0, 0.328], ["V", "1d", 0.5, 0.5, 0.5], ["Ru", "2h", 0.5, 0.5, 0.1628]]}}, "notes_on_the_results": {"notes": ["It has no gap, as the valence and conduction bands overlap, by at least 0.46 eV.", "With spin–orbit coupling it has no gap, as the valence and conduction bands overlap by at least 0.30 eV. Without it there is none, as they overlap by at least 0.46 eV. The two overlaps come from different k-points, so a change in them needn't all be the coupling's."]}, "run_times": {"relaxation_and_ground_state": ["The learned potential PET-OMat, first guess at the structure, which DFT may not use (6 atoms): 8 s on 4 vCPUs (Intel Xeon).", "r²SCAN single point, 10 runs: from 7 s (6 atoms, 324 k-points, light settings) to 33 s (12 atoms, 192 k-points, spin-polarised, light settings) on 4 vCPUs (AMD EPYC), summing to 3.2 min.", "r²SCAN single point, 4 runs (spin-polarised): from 14 s (12 atoms, 200 k-points, light settings) to 41 s (24 atoms, 96 k-points, light settings) on 16 vCPUs (AMD EPYC), summing to 1.8 min.", "r²SCAN relaxation, 4 runs (spin-polarised): from 13 s (6 atoms, 384 k-points, 5 steps) to 36 s (12 atoms, 192 k-points, 5 steps) on 16 vCPUs (AMD EPYC), summing to 84 s.", "r²SCAN single point with band energies, 4 runs (12 atoms, 512 k-points, spin-polarised): from 40 s (bands at 28 k-points) to 84 s (bands at 348 k-points) on 16 vCPUs (AMD EPYC), summing to 3.8 min.", "r²SCAN single point with density of states (12 atoms, 147 k-points, 1,176-point k-mesh for the density of states, spin-polarised): 20 s on 16 vCPUs (Intel Xeon).", "r²SCAN+SOC single point with density of states (12 atoms, 147 k-points, 1,176-point k-mesh for the density of states): 85 s on 16 vCPUs (AMD EPYC).", "r²SCAN+SOC single point with band energies (12 atoms, 147 k-points, bands at 12 k-points): 40 s on 16 vCPUs (AMD EPYC).", "Together these used 2.7 vCPU-hours."]}}